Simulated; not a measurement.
{"material": "amorphous As₄₄S₂₉Se₂₇", "family": "infrared chalcogenide glasses", "design": {"base": "As", "second": "Se", "second_percent": 27, "third": "S", "third_percent": 29, "fourth": null, "fourth_percent": 0}, "nominal_atomic_percent": {"As": 44.0, "S": 29.0, "Se": 27.0}, "method": "One cell of this glass, which learned potentials quenched from the melt and DFT then relaxed. One cell's values scatter about the glass's. The melts were cooled under a load, which was chosen to bring six trial glasses near their measured densities. So fast a quench leaves more disorder than a real glass has, and the composition may really crystallise or unmix. VASP then calculated the cells in r²SCAN+rVV10 at one k-point, without spin. A cell counts as relaxed if no force is over 0.15 eV/Å. A learned potential proposes how the ions follow a strain or a field, and directions in which it slides are pinned. That can leave one cell's modulus a fifth too high. The moduli are Voigt's averages, an upper bound. Neighbours are counted within 0.4 Å of the sum of their covalent radii but not across four-membered rings, and their means are over the atoms. The mean bond length averages each kind of bond's median. The formation energy is from the elements' crystals and molecules, whose runs had their own cutoff and k-meshes, with no correction. The electrons' responses are plain r²SCAN's. The spectrum is of independent electrons on a finer mesh, with the empty bands raised by HSE06's shift. Tauc's line is fitted where α is 100,000 to 400,000 per cm. The index is at 1550 nm, from that spectrum alone. The index leaves out the defects' absorption, below the Tauc gap or under 0.25 eV in r²SCAN. A nearly gapless cell's index can be a fifth from the others'.", "check_against_measurements": {"summary": "Against measurements on chalcogenide films and glasses, this method's mean error, and its root-mean-square error in a change, were: density 3% low and 4% (32 cases, and 1 with no value); Young's modulus 14% low and 20% (32 cases); index 7% high and 11% (18 cases); dielectric constant κ 4% high and 24% (8 cases, and 2 with no value); Tauc gap 22% low and 29% (27 cases). Over amorphous materials of all sorts, they were 1% high and 2% for 50 bond lengths, and 1% high and 13% for 53 coordination numbers. Between like materials the Tauc gap did no better than predicting no change. There were too few cases to judge dielectric constant κ. No formation energy or thermal conductivity was compared.", "properties": {"density": {"bar": "met", "least_change_taken_as_resolved": "10%"}, "Young's modulus": {"bar": "missed, with an error in a change of 20%, against a bar of 13% and 44% for predicting no change", "least_change_taken_as_resolved": "22%"}, "refractive index": {"bar": "missed, with an error in a change of 11%, against a bar of 3.5% and 22% for predicting no change", "least_change_taken_as_resolved": "13%"}, "mean bond length": {"bar": "missed, with an error in a change of 2.7% among films, against a bar of 2% and 22% for predicting no change", "least_change_taken_as_resolved": "4%"}, "mean coordination number": {"bar": "missed, with an error in a change of 13% (15% among films), against a bar of 10% and 69% for predicting no change", "least_change_taken_as_resolved": "17%"}}, "failed": {"Tauc gap, between like materials": "an error in a change of 29%, against a bar of 9% and 24% for predicting no change"}}, "atoms_in_the_cell": {"As": 44, "S": 29, "Se": 27}, "density_g_per_cm3": 3.753, "youngs_modulus_gpa": 10.958, "mean_coordination": 2.44, "mean_bond_length_angstrom": 2.364, "formation_energy_ev_per_atom": -0.037, "static_dielectric_constant": 10.301, "refractive_index": 2.677, "tauc_gap_ev": 1.644, "bulk_modulus_gpa": 12.251, "shear_modulus_gpa": 4.056, "electronic_dielectric_constant": 6.992, "hse06_gap_between_levels_at_gamma_ev": 1.183, "failures": [], "structure_from_the_learned_potential": {"cubic_cell_side_angstrom": 14.034, "positions_angstrom": {"As": [[13.962, 0.007, 8.19], [1.114, 10.714, 7.757], [13.096, 3.481, 10.06], [13.285, 6.911, 11.073], [11.349, 2.271, 7.265], [10.657, 9.218, 12.505], [12.626, 7.261, 6.405], [7.109, 0.176, 10.202], [8.759, 5.534, 5.352], [5.638, 5.84, 9.103], [9.267, 6.404, 9.043], [4.267, 0.078, 12.383], [0.472, 11.652, 1.066], [6.994, 12.026, 3.493], [2.624, 8.309, 5.317], [13.519, 9.246, 5.122], [5.651, 9.129, 1.366], [1.986, 3.52, 3.333], [11.316, 12.954, 2.076], [1.517, 5.277, 6.877], [5.784, 2.612, 7.881], [5.836, 9.847, 5.497], [10.606, 10.421, 7.456], [7.723, 7.074, 12.059], [9.99, 12.821, 9.767], [11.248, 3.275, 2.022], [4.37, 1.181, 4.692], [7.802, 8.2, 0.265], [7.994, 8.119, 7.726], [8.421, 6.145, 1.535], [10.007, 12.62, 12.287], [3.323, 10.194, 13.292], [5.508, 0.98, 0.425], [5.853, 3.599, 2.617], [8.264, 11.0, 9.744], [2.627, 6.424, 10.103], [8.552, 2.148, 13.912], [4.915, 3.606, 4.908], [9.512, 0.623, 4.898], [11.983, 5.96, 3.633], [0.948, 0.59, 11.777], [0.875, 8.216, 1.982], [0.182, 0.678, 2.132], [3.263, 11.516, 9.89]], "S": [[3.329, 10.233, 7.985], [11.343, 0.676, 3.514], [11.582, 5.524, 1.473], [6.842, 3.044, 5.921], [4.024, 9.799, 11.186], [9.887, 5.13, 7.294], [10.565, 0.17, 6.86], [11.884, 5.096, 11.157], [6.425, 2.843, 13.539], [5.185, 1.219, 10.665], [7.478, 9.822, 3.902], [13.246, 12.041, 2.919], [7.075, 6.792, 6.144], [4.554, 5.781, 11.095], [11.256, 3.769, 4.213], [5.319, 12.022, 5.021], [11.739, 11.214, 12.639], [7.688, 1.553, 8.545], [1.851, 13.465, 1.171], [8.917, 3.04, 1.956], [7.61, 5.118, 9.975], [4.49, 8.688, 4.106], [11.344, 2.085, 9.537], [2.139, 1.481, 4.353], [11.616, 11.369, 9.255], [0.478, 7.118, 7.699], [1.75, 6.98, 3.652], [2.747, 1.717, 12.611], [0.973, 11.188, 9.976]], "Se": [[6.139, 5.97, 2.322], [12.492, 0.25, 0.419], [9.046, 12.315, 4.737], [8.722, 5.304, 13.301], [6.106, 8.238, 9.138], [12.666, 8.673, 2.907], [3.684, 3.473, 1.603], [4.082, 8.004, 13.963], [4.287, 0.852, 7.088], [1.329, 12.859, 6.647], [1.72, 0.926, 9.53], [13.476, 2.443, 12.192], [5.229, 11.277, 0.342], [1.981, 10.315, 2.427], [13.684, 1.944, 6.774], [2.301, 4.324, 8.923], [12.65, 7.972, 13.15], [12.107, 11.065, 5.687], [7.686, 13.955, 0.434], [11.641, 8.402, 8.256], [6.392, 12.256, 8.939], [8.043, 11.191, 12.144], [10.08, 7.341, 4.388], [1.287, 6.024, 12.07], [3.593, 6.413, 6.397], [9.79, 9.413, 0.739], [0.513, 2.997, 1.485]]}}, "structure_relaxed_by_dft": {"cubic_cell_side_angstrom": 14.117, "positions_angstrom": {"As": [[0.163, 14.015, 8.053], [1.269, 10.601, 7.769], [13.478, 3.381, 10.382], [13.304, 6.741, 11.256], [12.028, 2.548, 7.215], [10.618, 9.193, 12.501], [12.679, 7.313, 6.66], [7.153, 0.298, 10.107], [8.63, 5.62, 5.293], [5.705, 6.06, 9.288], [9.337, 6.043, 9.037], [4.509, 0.107, 12.467], [14.107, 11.37, 0.948], [7.033, 12.479, 3.848], [2.672, 8.387, 5.357], [13.566, 9.237, 5.224], [5.764, 9.225, 1.421], [2.108, 2.923, 3.162], [10.87, 13.091, 2.125], [1.636, 5.374, 6.962], [5.66, 2.704, 7.932], [5.835, 10.026, 5.533], [10.706, 10.47, 7.529], [7.852, 7.166, 12.198], [9.931, 13.075, 9.805], [11.214, 3.31, 2.142], [4.717, 1.209, 4.667], [7.874, 8.281, 0.265], [8.285, 8.034, 7.849], [8.51, 6.243, 1.569], [10.084, 12.615, 12.326], [3.442, 10.398, 13.393], [5.629, 1.119, 0.424], [5.738, 3.794, 2.627], [8.295, 11.175, 9.683], [2.609, 6.512, 10.251], [8.614, 2.422, 13.952], [4.627, 3.704, 4.868], [9.551, 0.95, 5.09], [12.039, 5.951, 3.888], [1.086, 0.263, 11.703], [0.81, 8.126, 2.077], [13.903, 0.421, 1.969], [3.338, 11.499, 9.922]], "S": [[3.487, 10.103, 8.096], [11.269, 0.684, 3.576], [11.721, 5.577, 1.726], [6.575, 3.443, 5.973], [4.108, 9.849, 11.302], [9.602, 4.788, 7.192], [10.798, 0.651, 6.942], [12.074, 4.82, 11.492], [6.46, 3.066, 13.68], [5.27, 1.355, 10.735], [7.504, 10.232, 3.968], [12.735, 11.859, 2.726], [7.102, 6.972, 6.232], [4.601, 6.079, 11.262], [11.193, 3.725, 4.342], [5.213, 12.204, 5.162], [11.808, 11.179, 12.443], [7.613, 1.598, 8.337], [1.255, 13.257, 0.778], [8.912, 3.161, 1.998], [7.588, 5.098, 10.141], [4.474, 8.921, 4.103], [11.924, 2.006, 9.43], [2.778, 0.785, 3.571], [11.642, 11.794, 9.094], [0.542, 7.148, 7.857], [1.856, 6.991, 3.728], [2.74, 1.46, 12.721], [1.037, 11.142, 9.954]], "Se": [[6.161, 6.142, 2.273], [11.995, 0.227, 0.395], [8.929, 12.76, 5.347], [8.94, 5.365, 13.46], [6.48, 8.389, 9.331], [12.682, 8.538, 3.029], [3.633, 3.755, 1.453], [4.049, 8.195, 0.081], [4.129, 1.033, 7.039], [1.654, 12.749, 6.657], [1.749, 1.011, 9.524], [13.575, 1.975, 12.328], [5.422, 11.36, 0.346], [1.657, 10.357, 2.421], [0.104, 1.753, 6.522], [2.453, 4.421, 9.001], [12.548, 7.855, 13.249], [12.275, 11.119, 5.793], [7.796, 0.093, 0.229], [11.89, 8.616, 8.513], [6.364, 12.401, 8.964], [8.123, 11.161, 12.09], [10.148, 7.398, 4.658], [1.297, 5.974, 12.21], [3.699, 6.57, 6.532], [9.864, 9.613, 0.659], [0.526, 2.629, 1.347]]}}, "run_times": ["melt and quench on a learned NEP in LAMMPS, and an anneal on PET-MAD-S 1.6, 6 runs (100 atoms): 1,278 to 1,397 s each on 4 vCPUs (AMD EPYC).", "r²SCAN+rVV10 relaxation in VASP, 6 runs (100 atoms): 440 to 1,871 s each on 16 vCPUs (AMD EPYC).", "r²SCAN response to a field in VASP, 4 runs (100 atoms): 2,127 to 4,298 s each on 16 vCPUs (AMD EPYC).", "r²SCAN+rVV10 force constants in VASP, 4 runs (100 atoms): 480 to 1,242 s each on 16 vCPUs (AMD EPYC).", "r²SCAN+rVV10 elastic constants in VASP, 6 runs (100 atoms): 810 to 1,614 s each on 16 vCPUs (AMD EPYC, Intel Xeon).", "HSE06 levels in VASP, 4 runs (100 atoms): 193 to 227 s each on 16 vCPUs (AMD EPYC).", "r²SCAN optical spectrum in VASP, 4 runs (100 atoms): 575 to 827 s each on 16 vCPUs (AMD EPYC)."]}